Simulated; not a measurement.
{"formula": "HfFeRuSi", "space_group": "F-43m", "property": "Raman spectrum", "method": {"name": "harmonic modes at Γ, from force constants, Born charges and Raman tensors by perturbation theory in r²SCAN, with Placzek's formula for a powder's areas at 532 nm and 300 K, off resonance", "program": "The DFT code, with our own scripts for the modes, their symmetries and their areas", "known_error": "In our tests on 40 insulators, half of 110 measured Raman lines were met within 1.4%, and nine in ten within 7%."}, "notes": ["Strongest means of largest area. Widths aren't calculated, and a narrow line may stand taller.", "Only a few kinds of bond are examined in naming a mode's motion, so it may also stretch others.", "Stability away from Γ wasn't calculated.", "The values leave out spin–orbit coupling.", "The remaining notes are on the crystal's structure and ground state.", "r²SCAN puts the magnetic metals Cr, Fe and Co too low in energy beside many of their compounds, so one that has been made can seem unstable, most of all where that element is among its competing phases.", "In an intermetallic compound, boride, carbide or silicide of a transition metal, the gap in r²SCAN can be too wide as well as too narrow."], "caution": "Some of these results are doubtful; see the notes after them.", "structure": {"cell": {"a": 6.019}, "sites": [["Hf", "4a", 0, 0, 0], ["Fe", "4c", 0.25, 0.25, 0.25], ["Ru", "4d", 0.75, 0.75, 0.75], ["Si", "4b", 0.5, 0.5, 0.5]], "relaxed_in": "r²SCAN", "starting_structure": "a calculated one from the Open Quantum Materials Database"}, "values": {"lines_allowed_by_symmetry": 3, "strongest_line_cm-1": null, "strongest_line_percent_of_area": null, "strongest_line_efficiency_1e-9_per_cm_per_sr": null, "total_efficiency_1e-9_per_cm_per_sr": null, "lines": [{"frequency_cm-1": 217, "symmetry": "T2", "area_percent_of_strongest": null, "kinetic_energy_and_motion": "Hf 47%, Ru 34%, Fe 19%"}, {"frequency_cm-1": 265, "symmetry": "T2", "area_percent_of_strongest": null, "kinetic_energy_and_motion": "Si 73%, Fe 21%; stretches Fe–Si"}, {"frequency_cm-1": 272, "symmetry": "T2", "area_percent_of_strongest": null, "kinetic_energy_and_motion": "Fe 44%, Ru 36%, Si 19%; stretches Ru–Si"}], "optical_modes_by_where_symmetry_allows_them": {"Raman and infrared": "3T2"}, "mean_electronic_permittivity": 25.26}, "ground_state": {"method": "r²SCAN", "program": "dft", "energy_above_hull_meV_per_atom": 198, "magnetic_order": "none"}, "notes_on_the_results": {"notes": ["In r²SCAN the least direct gap is only 0.63 eV, under our limit of 0.7 eV, below which a response of third order depends strongly on the gap, and may not be converged. So the lines' areas are unsettled, and nothing that rests on them counts as a value.", "By the unsettled areas, the line of largest area, at 272 cm⁻¹ and of symmetry T2, has an efficiency of 1246 × 10⁻⁹ per cm and steradian, and 73% of the area of all the transverse lines. Together, they have 1703 × 10⁻⁹ per cm and steradian.", "With a least direct gap of only 0.63 eV in r²SCAN, the Raman strengths are rough, and in our test a gap of 1.2 eV gave ZnO the wrong strongest line. They grow fast as a gap narrows, so any error in the gap shows in them, and a laser of 2.33 eV that is near the real gap, or above it, gives other strengths, by resonance.", "Polar modes are given at their transverse frequencies, with only the Raman area that is scattered within about 15 cm⁻¹ of those. Their longitudinal and oblique waves scatter at other frequencies, up to 338 cm⁻¹, and are left out of the lines, the total and the shares."]}, "run_times": {"this_property": ["r²SCAN DFPT Γ-point phonons, permittivity and Born charges with their ground state (4 atoms, 9×9×9 k-mesh, 12×12×12 k-mesh for the density and further k-points of its own for the field's response): 32 s on 4 vCPUs (AMD EPYC).", "r²SCAN DFPT Raman tensors and χ⁽²⁾ with their ground state (4 atoms, 6×6×6 k-mesh, 16×16×16 k-mesh for the density and further k-points of its own for the field's response): 78 s on 16 vCPUs (AMD EPYC).", "Together these used 23 vCPU-minutes."]}}